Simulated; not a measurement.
{"material": "amorphous SiO₂/largely crystalline HfO₂ with an oxide layer of 75% Dy and 25% Sn", "family": "dipole layers between amorphous silica and largely crystalline hafnia", "design": {"dopant": "Dy", "codopant": "Sn", "share": 25}, "added_cations_1e14_per_cm2": {"Dy": 5.44, "Sn": 1.81}, "method": "Learned potentials made this structure. NEP89 quenched the two films, and PET-MAD relaxed them, and then, with every mass set to 25 u, melted the middle of the stack at 5000 K, held it at 3200 K for 4.5 ps, cooled it to 1400 K in 9 ps and then to 100 K, and relaxed it. r²SCAN in our DFT code at 500 eV (PAW, Γ point, dipole correction) then relaxed it for up to 12 steps, towards 0.12 eV/Å. Atoms tagged 0 stayed where the potentials put them, and those tagged 2 moved as one body. The undoped stacks' and crystalline oxides' values were calculated beforehand in our DFT code, with the same PAW files. A threshold shift is the vacuum step of a blank, which is the same stack with a layer of HfO₂, less this stack's. The learned potential is poor for open 4f shells, so it melted Y in place of Dy, and only the DFT relaxation tells the two apart. There Dy is trivalent, with its 4f electrons held in the core, so their levels are left out of the gap.", "check_against_measurements": "This method missed its check: for six elements, differences between mean shifts were 0.32 V off, where 0.25 was allowed and predicting no change gives 0.44. That supports a large change's direction, and not its size. The other quantities are unchecked. Measured with Dy alone, in other stacks: about −0.25 V from a 1 nm cap, of which an unknown share reached the interface (Van Elshocht et al., Journal of Vacuum Science and Technology B 27, 209, 2009). No measured shift was compared for Sn.", "limits": "There is no silicon channel, gate metal or fixed charge, and the layer was put at the interface by hand. The potentials have no explicit long-range electrostatics. PET-MAD's energies favour large dipoles more than r²SCAN's do, so it probably exaggerates differences between layers. The slab's free faces can set its gap. The melt's height is fixed by an assumed volume for each oxide, which the added thickness mostly repeats.", "note": "This is one small glass. Its step scatters from glass to glass by 0.6 to 1.2 V, depending on the layer, so only the mean of many is a prediction. A state's shares are as our DFT code divides it among the atoms, and another division would give other shares.", "caution": "Some of these results are doubtful; see the notes after them.", "zero_of_the_shifts": "The blank only adds HfO₂ to HfO₂, which should shift nothing, yet its vacuum step lies 0.26 ± 0.05 V from that of the stack with no layer, for an unknown cause. So the zero of these shifts is unsure by about that much, and those from the blank were mostly more negative than the measured ones. This layer's mean shift is negative from the blank and positive from the stack with no layer, so the calculation doesn't show which way it moves a threshold.", "threshold_shift_of_all_cells_V": {"mean": -0.245, "standard_error": 0.073, "cells": 123, "mean_from_the_stack_with_no_layer": 0.01}, "r2SCAN": {"vacuum_step_hafnia_less_silica_eV": -0.333, "slab_gap_eV": 3.198, "highest_filled_state_shares": {"Si": 0.0, "O": 0.96, "Hf": 0.01, "Dy": 0.02, "Sn": 0.01}, "lowest_empty_state_shares": {"Si": 0.04, "O": 0.6, "Hf": 0.02, "Dy": 0.06, "Sn": 0.28}, "threshold_shift_V": -1.533, "largest_force_left_eV_per_angstrom": 0.073, "dopants": {"Dy": {"effective_coordination_number": 5.03, "oxygen_bond_angstrom": 2.236, "share_of_its_oxygens_on_Si": 0.52, "share_of_its_oxygens_on_Hf": 0.44}, "Sn": {"effective_coordination_number": 4.66, "oxygen_bond_angstrom": 2.033, "share_of_its_oxygens_on_Si": 0.44, "share_of_its_oxygens_on_Hf": 0.11}}, "Si_O_Si_bridges": 41, "oxygens_on_one_Si": 14, "O_O_bonds": 0}, "structure_from_the_learned_potentials": {"cell_angstrom": [10.5, 10.5, 29.0], "elements": "Si O O O O Si O Si O O O O O O O O Si O O O O Si Si O Si Si Si Si O O O O O O O O O Si O O O Si Si O O O Si O Si Si Si Si O O Si O O O O O O O Si Si O O Si Si O Si O O O O O O O Hf O O O O O O Hf Hf Hf Hf Hf Hf Hf O O Hf Hf Hf Hf Hf Hf Hf Hf Hf Hf O O O O O Hf O O O Hf O O Hf O O O O O O O O O O O O O Hf O O Hf O O O O O Hf O O O O O Dy O Dy O Dy Dy O Dy O O O O O O Sn Sn O O Dy O O", "tags": "000001100110010111111111100010001000000110111110011101001001010011111110221112121112121112222121111112212212211121221112221222122211222211122112111111111111111111111", "positions_angstrom": [[9.438, 1.567, 7.32], [3.667, 6.087, 7.48], [10.252, 8.343, 5.7], [7.912, 2.169, 7.473], [0.241, 3.894, 8.601], [10.086, 9.011, 11.871], [7.747, 1.815, 13.813], [0.986, 3.529, 7.228], [6.335, 0.138, 7.235], [6.692, 5.466, 11.428], [6.673, 2.497, 11.639], [3.45, 8.221, 9.003], [4.907, 9.695, 5.343], [0.822, 1.659, 11.288], [9.073, 8.654, 8.199], [2.233, 0.958, 16.272], [10.345, 4.977, 12.452], [6.156, 9.093, 15.042], [1.513, 6.002, 9.717], [4.91, 3.956, 10.271], [1.05, 8.946, 12.473], [5.252, 5.53, 10.652], [8.94, 1.442, 14.85], [8.657, 9.118, 12.696], [0.127, 5.246, 9.514], [6.342, 1.71, 7.59], [2.511, 9.424, 8.413], [1.383, 8.343, 5.903], [2.424, 1.97, 13.273], [2.467, 2.821, 7.35], [5.47, 8.047, 7.283], [5.261, 2.635, 6.774], [8.933, 5.636, 12.982], [9.355, 0.16, 6.54], [1.267, 4.969, 6.554], [10.402, 2.577, 6.464], [9.43, 6.233, 8.94], [3.481, 10.419, 5.755], [10.253, 1.352, 8.714], [1.707, 10.253, 9.568], [5.45, 6.376, 9.282], [2.72, 5.62, 6.233], [6.581, 2.777, 13.263], [10.048, 4.656, 10.906], [5.951, 1.712, 9.236], [4.064, 10.492, 13.813], [0.799, 4.927, 16.475], [7.583, 8.795, 5.954], [6.082, 9.27, 6.419], [5.388, 2.461, 10.593], [3.933, 1.405, 13.038], [9.004, 7.666, 9.486], [2.229, 6.995, 5.469], [9.749, 10.302, 10.793], [9.071, 9.065, 6.611], [2.196, 9.582, 5.184], [4.005, 6.259, 18.117], [1.453, 8.596, 7.509], [3.56, 4.339, 5.567], [7.609, 8.089, 10.13], [3.37, 10.364, 7.395], [10.123, 7.852, 10.702], [4.518, 7.212, 8.292], [3.714, 2.834, 6.254], [0.214, 3.526, 13.074], [1.048, 6.019, 12.686], [0.853, 2.076, 12.892], [7.329, 5.669, 12.883], [4.136, 6.228, 11.514], [0.421, 0.693, 10.049], [4.294, 1.546, 11.408], [3.457, 1.497, 5.324], [0.345, 9.789, 21.789], [3.849, 2.015, 21.997], [10.374, 5.165, 15.179], [9.103, 0.652, 19.968], [7.218, 6.008, 18.075], [7.348, 0.543, 23.378], [5.69, 3.387, 20.178], [7.343, 9.789, 21.791], [3.986, 3.374, 18.224], [1.856, 5.868, 19.34], [2.166, 3.5, 20.196], [5.595, 6.95, 23.809], [7.367, 4.74, 19.71], [3.847, 0.541, 23.376], [9.051, 1.976, 18.384], [7.36, 10.029, 19.702], [2.326, 7.512, 18.058], [2.096, 8.38, 22.274], [9.096, 3.133, 22.293], [9.094, 4.507, 23.762], [2.097, 1.693, 23.813], [8.955, 7.326, 18.357], [5.596, 8.38, 22.273], [0.308, 9.906, 19.566], [2.289, 2.174, 17.862], [5.692, 2.131, 18.613], [5.655, 7.304, 18.646], [3.729, 4.812, 19.638], [3.836, 10.084, 19.653], [7.345, 5.799, 23.388], [3.845, 5.8, 23.387], [7.366, 3.435, 18.05], [9.095, 6.949, 23.808], [5.594, 9.754, 23.74], [8.708, 10.454, 15.431], [2.094, 4.507, 23.762], [5.597, 3.132, 22.294], [3.366, 7.66, 13.645], [9.121, 5.919, 19.83], [5.577, 0.682, 20.044], [0.345, 5.799, 23.386], [2.257, 8.717, 16.211], [3.844, 4.54, 21.808], [0.347, 0.543, 23.376], [0.296, 8.286, 18.129], [1.741, 6.249, 16.547], [2.071, 0.616, 19.369], [0.345, 4.541, 21.807], [5.596, 4.508, 23.762], [7.346, 4.542, 21.807], [2.185, 8.636, 19.988], [0.346, 2.018, 21.998], [9.099, 9.752, 23.741], [2.095, 6.949, 23.807], [5.574, 8.641, 20.178], [3.846, 7.263, 21.992], [0.345, 7.263, 21.99], [9.096, 8.378, 22.274], [10.108, 5.134, 17.662], [8.981, 3.353, 20.108], [2.098, 3.132, 22.293], [9.097, 1.692, 23.815], [7.346, 7.262, 21.99], [7.348, 2.017, 21.999], [0.408, 2.792, 18.565], [7.313, 8.578, 18.264], [0.33, 4.51, 19.678], [5.599, 1.692, 23.816], [2.097, 9.754, 23.742], [8.41, 7.117, 16.22], [9.094, 8.627, 20.079], [3.841, 9.788, 21.788], [1.414, 7.203, 14.567], [5.076, 2.402, 13.728], [7.32, 9.942, 10.982], [5.592, 5.889, 20.055], [8.38, 4.874, 16.182], [3.944, 10.099, 16.11], [6.829, 7.026, 13.626], [2.244, 7.227, 11.3], [7.264, 0.882, 18.142], [9.029, 2.512, 16.063], [1.72, 3.645, 16.581], [10.284, 0.378, 17.824], [4.103, 8.774, 18.062], [4.236, 0.882, 17.893], [5.106, 8.461, 13.446], [8.181, 8.526, 14.79], [5.589, 9.297, 11.788], [10.203, 8.414, 14.816], [0.519, 10.1, 15.974], [6.914, 4.306, 13.792], [10.407, 1.217, 13.989]]}, "structure_after_r2SCAN": {"cell_angstrom": [10.5, 10.5, 29.0], "elements": "Si O O O O Si O Si O O O O O O O O Si O O O O Si Si O Si Si Si Si O O O O O O O O O Si O O O Si Si O O O Si O Si Si Si Si O O Si O O O O O O O Si Si O O Si Si O Si O O O O O O O Hf O O O O O O Hf Hf Hf Hf Hf Hf Hf O O Hf Hf Hf Hf Hf Hf Hf Hf Hf Hf O O O O O Hf O O O Hf O O Hf O O O O O O O O O O O O O Hf O O Hf O O O O O Hf O O O O O Dy O Dy O Dy Dy O Dy O O O O O O Sn Sn O O Dy O O", "tags": "000001100110010111111111100010001000000110111110011101001001010011111110221112121112121112222121111112212212211121221112221222122211222211122112111111111111111111111", "positions_angstrom": [[9.438, 1.567, 7.32], [3.667, 6.087, 7.48], [10.252, 8.343, 5.7], [7.912, 2.169, 7.473], [0.241, 3.894, 8.601], [10.074, 9.04, 11.838], [7.755, 1.865, 13.726], [0.986, 3.529, 7.228], [6.335, 0.138, 7.235], [6.688, 5.423, 11.342], [6.647, 2.534, 11.579], [3.45, 8.221, 9.003], [4.907, 9.695, 5.343], [0.831, 1.7, 11.241], [9.073, 8.654, 8.199], [2.278, 1.052, 16.117], [10.324, 5.021, 12.448], [6.167, 9.176, 14.886], [1.505, 6.017, 9.665], [4.923, 3.944, 10.115], [1.058, 8.974, 12.392], [5.25, 5.496, 10.57], [8.957, 1.514, 14.759], [8.614, 9.174, 12.618], [0.124, 5.249, 9.51], [6.342, 1.71, 7.59], [2.511, 9.424, 8.413], [1.383, 8.343, 5.903], [2.427, 2.052, 13.214], [2.467, 2.821, 7.35], [5.47, 8.047, 7.283], [5.261, 2.635, 6.774], [8.89, 5.682, 12.926], [9.355, 0.16, 6.54], [1.267, 4.969, 6.554], [10.402, 2.577, 6.464], [9.43, 6.233, 8.94], [3.481, 10.419, 5.755], [10.253, 1.352, 8.714], [1.718, 10.26, 9.561], [5.486, 6.386, 9.24], [2.72, 5.62, 6.233], [6.57, 2.809, 13.198], [10.04, 4.673, 10.9], [5.958, 1.668, 9.219], [4.04, 10.517, 13.672], [0.836, 5.037, 16.29], [7.583, 8.795, 5.954], [6.082, 9.27, 6.419], [5.377, 2.47, 10.534], [3.914, 1.45, 12.957], [8.982, 7.656, 9.479], [2.229, 6.995, 5.469], [9.754, 10.32, 10.76], [9.071, 9.065, 6.611], [2.196, 9.582, 5.184], [4.072, 6.403, 17.922], [1.453, 8.596, 7.509], [3.56, 4.339, 5.567], [7.574, 8.08, 10.089], [3.37, 10.364, 7.395], [10.077, 7.857, 10.7], [4.518, 7.212, 8.292], [3.714, 2.834, 6.254], [0.192, 3.561, 13.046], [1.037, 6.062, 12.604], [0.858, 2.128, 12.836], [7.285, 5.695, 12.799], [4.103, 6.146, 11.42], [0.431, 0.703, 10.038], [4.253, 1.599, 11.332], [3.457, 1.497, 5.324], [0.419, 9.95, 21.582], [3.923, 2.177, 21.79], [10.4, 5.294, 15.007], [9.172, 0.809, 19.794], [7.285, 6.152, 17.883], [7.422, 0.704, 23.17], [5.753, 3.553, 19.963], [7.417, 9.95, 21.583], [4.055, 3.526, 18.015], [1.916, 6.015, 19.138], [2.25, 3.655, 19.984], [5.669, 7.111, 23.601], [7.436, 4.896, 19.515], [3.921, 0.703, 23.169], [9.125, 2.132, 18.212], [7.432, 10.185, 19.503], [2.39, 7.649, 17.87], [2.17, 8.542, 22.066], [9.17, 3.295, 22.086], [9.168, 4.669, 23.555], [2.171, 1.854, 23.606], [9.031, 7.476, 18.171], [5.67, 8.541, 22.066], [0.375, 10.061, 19.381], [2.356, 2.319, 17.671], [5.759, 2.281, 18.414], [5.721, 7.456, 18.448], [3.809, 4.956, 19.434], [3.912, 10.236, 19.458], [7.419, 5.961, 23.18], [3.919, 5.961, 23.18], [7.435, 3.596, 17.84], [9.169, 7.11, 23.601], [5.668, 9.915, 23.533], [8.698, 10.542, 15.363], [2.168, 4.669, 23.555], [5.671, 3.293, 22.087], [3.369, 7.691, 13.44], [9.189, 6.081, 19.637], [5.644, 0.848, 19.848], [0.419, 5.96, 23.179], [2.323, 8.814, 16.01], [3.918, 4.701, 21.601], [0.421, 0.704, 23.169], [0.355, 8.457, 17.894], [1.778, 6.354, 16.385], [2.142, 0.763, 19.187], [0.419, 4.702, 21.599], [5.67, 4.669, 23.554], [7.42, 4.703, 21.6], [2.249, 8.781, 19.777], [0.42, 2.179, 21.79], [9.173, 9.914, 23.534], [2.169, 7.11, 23.599], [5.645, 8.805, 19.964], [3.92, 7.425, 21.784], [0.419, 7.424, 21.782], [9.17, 8.54, 22.066], [10.152, 5.242, 17.477], [9.047, 3.515, 19.903], [2.172, 3.293, 22.086], [9.171, 1.853, 23.608], [7.42, 7.424, 21.783], [7.422, 2.179, 21.791], [0.485, 2.93, 18.395], [7.389, 8.726, 18.064], [0.405, 4.659, 19.483], [5.673, 1.854, 23.608], [2.171, 9.916, 23.534], [8.435, 7.219, 16.042], [9.169, 8.78, 19.866], [3.915, 9.949, 21.581], [1.426, 7.318, 14.431], [5.073, 2.413, 13.671], [7.311, 9.966, 10.875], [5.664, 6.057, 19.859], [8.388, 4.981, 16.047], [3.991, 10.211, 15.953], [6.754, 7.056, 13.494], [2.265, 7.245, 11.24], [7.339, 1.037, 17.962], [9.085, 2.62, 15.924], [1.762, 3.757, 16.374], [10.346, 0.535, 17.66], [4.165, 8.916, 17.864], [4.302, 1.031, 17.702], [5.111, 8.485, 13.318], [8.189, 8.648, 14.681], [5.576, 9.345, 11.669], [10.209, 8.535, 14.662], [0.566, 10.185, 15.856], [6.879, 4.343, 13.724], [10.411, 1.238, 13.897]]}, "notes_on_the_results": {"known_limit": "Where our DFT code holds a lanthanide's 4f shell in the core, it uses pslibrary's PAW files with an added f projector. That projector was set by agreement with VASP, so a repeat in VASP isn't wholly independent. "}, "run_times": ["melt and quench of 2 cells with the learned potential PET-MAD, 64 runs (165 atoms): 2,145 to 5,283 s each on 4 vCPUs (AMD EPYC, Intel Xeon).", "r²SCAN relaxation in our DFT code, 126 runs (165 atoms): 118 to 1,327 s each on 16 vCPUs (AMD EPYC, Intel Xeon).", "HSE06 single point in our DFT code, 4 runs (165 atoms): 868 to 1,175 s each on 16 vCPUs (AMD EPYC, Intel Xeon)."]}